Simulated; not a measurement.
{"formula": "Rb2PdSb2", "space_group": "Cmcm", "property": "relaxed structure and formation energy", "method": {"name": "r²SCAN+rVV10", "program": "dft"}, "notes": ["A learned potential took the relaxation's first steps, and DFT finished it. No distortion of lower symmetry was looked for, except any that an order of spins or orbitals brings, so the crystal may be unstable against one.", "The values with spin–orbit coupling rest on a further run, with no atom moved. All the others leave it out.", "The hull is built from a list of measured and predicted phases of these elements, in the same method. Most of those were relaxed by a learned potential and then loosely by DFT, which in a few left the potential's cell as it was.", "In our tests the cohesive energies of 22 transition metals missed by 0.4 eV per atom on average, and a compound carries its elements' errors in proportion.", "A label such as Rb1 counts that element's sites, in the structure's order.", "The formation energy is relative to bcc Rb, fcc Pd (ferromagnetic in r²SCAN+rVV10, unlike the real metal; the moments lower that metal by about 10 meV per Pd atom) and rhombohedral Sb.", "Our list of phases has no other structure of this formula, so none was compared.", "Without spin–orbit coupling, a narrow gap in r²SCAN+rVV10 of a compound of Sb, Te, Hg or Tl can be too wide as well as too narrow."], "values": {"formation_energy_eV_per_atom": -0.575, "energy_above_hull_meV_per_atom": 0, "cohesive_energy_eV_per_atom": 2.91, "band_gap_eV": 0.95, "gap_is_direct": false, "least_direct_gap_eV": 1.09, "density_g_per_cm3": 4.99, "volume_Å3_per_atom": 34.69, "magnetic_order": "none", "formation_energy_with_spin_orbit_eV_per_atom": -0.574, "band_gap_with_spin_orbit_eV": 0.94, "least_direct_gap_with_spin_orbit_eV": 1.07, "dimensions_of_bonding": 3, "is_polar": false, "nearest_neighbours_Å": {"Pd–Sb": 2.67, "Rb–Pd": 3.36, "Rb–Sb": 3.65}, "neighbours": {"Rb1": "2 Pd at 3.36 Å, 6 Sb (2 at 3.65 and 4 at 3.79 Å) and 4 Rb (2 at 3.87 and 2 at 4.45 Å)", "Rb2": "6 Sb (2 at 3.75 and 4 at 3.92 Å), 6 Rb (2 at 3.87, 2 at 4.39 and 2 at 4.45 Å) and 4 Pd at 4.20 Å [2 more Sb at 4.61 Å]", "Pd": "4 Sb at 2.67 Å, 2 Pd at 3.25 Å and 2 Rb at 3.36 Å", "Sb": "2 Pd at 2.67 Å, 1 Sb at 2.81 Å and 6 Rb at 3.65 to 3.92 Å [2 more Rb at 4.61 to 4.73 Å]"}, "lowest_mixture_of_other_formulas": [{"formula": "RbPdSb", "space_group": "Cmcm", "share_of_atoms": 0.6, "formation_energy_eV_per_atom": -0.522, "structure_is_from": "Alexandria"}, {"formula": "RbSb", "space_group": "P2_1/c", "share_of_atoms": 0.4, "formation_energy_eV_per_atom": -0.569, "structure_is_from": "the Materials Project"}], "energy_above_that_mixture_meV_per_atom": -34}, "structure": {"cell": {"a": 7.161, "b": 14.882, "c": 6.51}, "sites": [["Rb", "4c", 0, 0.1972, 0.25], ["Rb", "4c", 0, 0.599, 0.25], ["Pd", "4a", 0, 0, 0], ["Sb", "8g", 0.1959, 0.8939, 0.25]], "relaxed_in": "r²SCAN+rVV10", "before_relaxation": {"source": "a calculated one, made by putting other elements into a structure from the Materials Project or the Crystallography Open Database and relaxing it with the learned potential PET-OMat", "space_group": "Cmcm", "cell": {"a": 7.545, "b": 14.841, "c": 6.721}, "sites": [["Rb", "4c", 0, 0.1998, 0.25], ["Rb", "4c", 0, 0.597, 0.25], ["Pd", "4a", 0, 0, 0], ["Sb", "8g", 0.1863, 0.894, 0.25]]}}, "notes_on_the_results": {"notes": ["The relaxed crystal is itself among the listed phases, one built by analogy with a form of Cs₂PdSb₂.", "No moments survive from a start with parallel spins.", "The band gap is indirect, from a point near k = (0, 0.89, 0.48) to a point near k = (0.52, 0, 0.33). The least direct gap lies at a point near k = (0.49, 0, 0). Here k is in the reciprocal axes of the conventional cell."], "on_the_method": {"known_error": "On compounds with a large volume per atom in our tests, it missed measured formation enthalpies by 0.06 eV per atom and volumes by 1.7% on average. Its competing phases and elements may have used any of our builds. Put on one zero, their energies agreed within 0.13 meV per atom in nine of ten, but about one magnetic run in fifty ended in another state."}}, "run_times": {"relaxation_and_ground_state": ["The learned potential PET-MAD, first guess at the structure, which DFT may not use (10 atoms): 14 s on 4 vCPUs (AMD EPYC).", "r²SCAN+rVV10 single point, 3 runs (10 atoms): from 11 s (16 k-points) to 26 s (120 k-points) on 4 vCPUs (Intel Xeon), summing to 62 s.", "r²SCAN+rVV10 relaxation (10 atoms, 36 k-points, 8 steps): 38 s on 4 vCPUs (Intel Xeon).", "r²SCAN+rVV10 single point with band energies, 2 runs (10 atoms, 36 k-points): 6 s (bands at 52 k-points) and 6 s (bands at 40 k-points) on 16 vCPUs (AMD EPYC).", "r²SCAN+rVV10 single point with band energies, 2 runs (10 atoms, 36 k-points): 15 s (bands at 10 k-points) and 27 s (bands at 35 k-points) on 4 vCPUs (Intel Xeon).", "r²SCAN+rVV10+SOC single point with band energies (10 atoms, 16 k-points, bands at 12 k-points): 15 s on 16 vCPUs (Intel Xeon).", "Together these used 18 vCPU-minutes."]}}